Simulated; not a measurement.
{"formula": "SnIrSe3", "space_group": "P2_1/m", "property": "electric field gradients and quadrupole couplings", "method": {"name": "r²SCAN+rVV10", "program": "dft", "known_error": "These runs use's own PAW data, which differ from the ground state's."}, "notes": ["The gradients are for atoms at rest. Vzz is the tensor's principal value of largest size. A coupling is the size of eQVzz/h, for the isotope's tabulated quadrupole moment Q (Stone, IAEA, INDC(NDS)-0833, 2021). A site's number counts its element's sites in the structure's order.", "Spin–orbit coupling is left out, which can move the gradients at and beside Sn and Ir. In our tests it moved some heavy elements' by next to nothing, and Bi's in Bi₂Se₃ by over half."], "caution": "Some of these results are doubtful; see the notes after them.", "values": {"sites": {"Sn": {"Vzz_1e21_V_per_m2": -4.29, "asymmetry": 0.47}, "Ir": {"Vzz_1e21_V_per_m2": 8.44, "asymmetry": 0.45, "Vzz_axis": "at 42° to its shortest bond (to Se)", "isotope": "191Ir", "quadrupole_coupling_size_MHz": 166, "highest_NQR_line_MHz": 86.0}, "Se1": {"Vzz_1e21_V_per_m2": 7.52, "asymmetry": 0.58}, "Se2": {"Vzz_1e21_V_per_m2": -11.6, "asymmetry": 0.35}, "Se3": {"Vzz_1e21_V_per_m2": 4.22, "asymmetry": 0.44}}}, "structure": {"cell": {"a": 6.695, "b": 3.798, "c": 9.037, "beta": 91.64}, "sites": [["Sn", "2e", 0.0813, 0.25, 0.2005], ["Ir", "2e", 0.4202, 0.25, 0.8243], ["Se", "2e", 0.1152, 0.25, 0.6574], ["Se", "2e", 0.4455, 0.25, 0.3249], ["Se", "2e", 0.6993, 0.25, 0.0174]], "relaxed_in": "r²SCAN+rVV10", "starting_structure": "a calculated one from the Alexandria database"}, "ground_state": {"method": "r²SCAN+rVV10", "program": "dft", "energy_above_hull_meV_per_atom": 101, "magnetic_order": "none"}, "notes_on_the_results": {"notes": ["By Löwdin's projections in the DFT code, Ir's d orbitals hold 7.93 electrons, and dxy + dx²−y² − (dxz + dyz)/2 − dz² is −0.01, with z along the axis of Vzz. These counts move charge from anions to cations, so they compare only between sites with like neighbours, and to about 0.03 electron. A positive imbalance makes Vzz more positive, but uneven p orbitals, which aren't counted, often outweigh it.", "The gradient at Ir is less sure than the known error says.", "At Sn, Se1, Se2 and Se3, a coarser mesh of k-points may change the gradient by up to a quarter, or by 0.04 × 10²¹ V/m² where it is small."]}, "run_times": {"this_property": ["r²SCAN+rVV10 single point with electric field gradients (10 atoms, 1,716 k-points): 79 s on 16 vCPUs (Intel Xeon).", "r²SCAN+rVV10 single point with electric field gradients on a coarser k-mesh as a check (10 atoms, 840 k-points): 2.0 min on 4 vCPUs (Intel Xeon).", "r²SCAN+rVV10 single point (10 atoms, 400 k-points): 35 s on 16 vCPUs (Intel Xeon).", "Together these used 38 vCPU-minutes."]}}